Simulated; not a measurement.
{"formula": "Ir4Ag2B3", "space_group": "Amm2", "property": "electric field gradients and quadrupole couplings", "method": {"name": "r²SCAN", "program": "dft", "known_error": "These runs use's own PAW data, which differ from the ground state's."}, "notes": ["The gradients are for atoms at rest. Vzz is the tensor's principal value of largest size. A coupling is the size of eQVzz/h, for the isotope's tabulated quadrupole moment Q (Stone, IAEA, INDC(NDS)-0833, 2021). A site's number counts its element's sites in the structure's order.", "Spin–orbit coupling is left out, which can move the gradients at and beside Ir. In our tests it moved some heavy elements' by next to nothing, and Bi's in Bi₂Se₃ by over half."], "caution": "Some of these results are doubtful; see the notes after them.", "structure": {"cell": {"a": 2.811, "b": 2.836, "c": 28.235}, "sites": [["Ir", "2a", 0, 0, 0], ["Ir", "2a", 0, 0, 0.4109], ["Ir", "2b", 0.5, 0, 0.0908], ["Ir", "2b", 0.5, 0, 0.682], ["Ag", "2a", 0, 0, 0.2593], ["Ag", "2b", 0.5, 0, 0.8342], ["B", "2a", 0, 0, 0.1531], ["B", "2a", 0, 0, 0.5554], ["B", "2b", 0.5, 0, 0.9419]], "relaxed_in": "r²SCAN", "starting_structure": "a calculated one, made by putting other elements into a structure from the Materials Project or the Crystallography Open Database and relaxing it with the learned potential PET-OMat"}, "values": {"sites": {"Ir1": {"Vzz_1e21_V_per_m2": -3.62, "asymmetry": 0.89, "Vzz_axis": "along a", "isotope": "191Ir", "quadrupole_coupling_size_MHz": 71.5, "highest_NQR_line_MHz": 40.2}, "Ir2": {"Vzz_1e21_V_per_m2": 14.3, "asymmetry": 0.86, "Vzz_axis": "along c", "isotope": "191Ir", "quadrupole_coupling_size_MHz": 281, "highest_NQR_line_MHz": 157}, "Ir3": {"Vzz_1e21_V_per_m2": 3.54, "asymmetry": 0.84, "Vzz_axis": "along a", "isotope": "191Ir", "quadrupole_coupling_size_MHz": 69.9, "highest_NQR_line_MHz": 38.8}, "Ir4": {"Vzz_1e21_V_per_m2": 16.5, "asymmetry": 0.53, "Vzz_axis": "along c", "isotope": "191Ir", "quadrupole_coupling_size_MHz": 325, "highest_NQR_line_MHz": 170}, "Ag1": {"Vzz_1e21_V_per_m2": -0.69, "asymmetry": 0.95}, "Ag2": {"Vzz_1e21_V_per_m2": 0.83, "asymmetry": 0.76}, "B1": {"Vzz_1e21_V_per_m2": -0.25, "asymmetry": 0.67, "isotope": "11B", "quadrupole_coupling_size_MHz": 0.242, "highest_NQR_line_MHz": 0.13}, "B2": {"Vzz_1e21_V_per_m2": 0.88, "asymmetry": 0.05, "isotope": "11B", "quadrupole_coupling_size_MHz": 0.863, "highest_NQR_line_MHz": 0.432}, "B3": {"Vzz_1e21_V_per_m2": 0.35, "asymmetry": 0.22, "isotope": "11B", "quadrupole_coupling_size_MHz": 0.344, "highest_NQR_line_MHz": 0.173}}}, "ground_state": {"method": "r²SCAN", "program": "dft", "energy_above_hull_meV_per_atom": 21, "magnetic_order": "none"}, "notes_on_the_results": {"notes": ["At Ir1, a coarser mesh of k-points changes the gradient by 9%.", "By Löwdin's projections in the DFT code, Ir1's d orbitals hold 7.84 electrons, and dxy + dx²−y² − (dxz + dyz)/2 − dz² is −0.12, with z along the axis of Vzz; Ir2's d orbitals hold 7.94 electrons, and dxy + dx²−y² − (dxz + dyz)/2 − dz² is −0.26, with z along the axis of Vzz; Ir4's d orbitals hold 7.93 electrons, and dxy + dx²−y² − (dxz + dyz)/2 − dz² is −0.31, with z along the axis of Vzz. These counts move charge from anions to cations, so they compare only between sites with like neighbours, and to about 0.03 electron. A positive imbalance makes Vzz more positive, but uneven p orbitals, which aren't counted, often outweigh it.", "The gradient at Ir1, Ir2, Ir3 and Ir4 is less sure than the known error says.", "At Ag1, Ag2, B1, B2 and B3, a coarser mesh of k-points may change the gradient by up to a quarter, or by 0.04 × 10²¹ V/m² where it is small.", "Where the asymmetry is near 1, Vzz's sign and axis say little."]}, "run_times": {"this_property": ["r²SCAN single point with electric field gradients (9 atoms, 3,360 k-points): 1.7 min on 4 vCPUs (Intel Xeon).", "r²SCAN single point with electric field gradients on a coarser k-mesh as a check (9 atoms, 1,824 k-points): 82 s on 4 vCPUs (Intel Xeon).", "r²SCAN single point (9 atoms, 784 k-points): 77 s on 4 vCPUs (AMD EPYC).", "Together these used 18 vCPU-minutes."]}}